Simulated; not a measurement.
{"formula": "HfBi2", "space_group": "Pnnm", "property": "plasma frequency and Fermi velocity", "method": {"name": "r²SCAN+rVV10", "program": "The DFT code and BoltzTraP2 26.3.1", "known_error": "In our tests on 28 metals, its plasma frequencies missed the measured ones by 13% in the median and were mostly too high, most of all in the magnets Fe and FeSn, at 1.7 and 2.6 times the measured."}, "notes": ["BoltzTraP2 interpolated the bands from 1071 irreducible k-points. The sums over the Fermi surface are at 300 K, without spin–orbit coupling. The plasma frequency is Drude's, unscreened. All electrons are taken to have one mean free path λ, which isn't calculated. Correlations that make electrons heavier are left out.", "The remaining notes are on the crystal's structure and ground state.", "A real form can lie above another if it is made at high pressure or temperature. DFT can also misrank two forms, as r²SCAN puts rutile above anatase, and hcp Co above bcc."], "caution": "The crystal's structure or ground state is in some doubt; see the notes after the results.", "values": {"plasma_frequency_eV": 1.67, "rms_fermi_velocity_1e5_m_per_s": 3.62, "resistivity_times_mean_free_path_1e-16_ohm_m2": 70.3, "lowest_plasma_frequency_eV": 1.36, "highest_plasma_frequency_eV": 1.94, "resistivity_times_mean_free_path_along_best_axis_1e-16_ohm_m2": 54.5, "resistivity_times_mean_free_path_along_worst_axis_1e-16_ohm_m2": 121}, "structure": {"cell": {"a": 10.198, "b": 15.56, "c": 4.001}, "sites": [["Hf", "4g", 0.022, 0.2463, 0], ["Hf", "4g", 0.1616, 0.5054, 0], ["Bi", "4g", 0.1246, 0.0563, 0], ["Bi", "4g", 0.2651, 0.6992, 0], ["Bi", "4g", 0.3452, 0.3496, 0], ["Bi", "4g", 0.4859, 0.8928, 0]], "relaxed_in": "r²SCAN+rVV10", "starting_structure": "a calculated one from the Materials Project"}, "ground_state": {"method": "r²SCAN+rVV10", "program": "dft", "energy_above_hull_meV_per_atom": 13, "magnetic_order": "none"}, "notes_on_the_results": {"notes": ["The plasma frequency is 1.94 eV along b, 1.67 along c and 1.36 along a, with a root mean square of 1.67. On their own k-mesh, these sums have 0.22 states per eV and atom at the Fermi level.", "The resistivity times λ is 54.5 × 10⁻¹⁶ Ω m² along b, 62.3 along c and 121 along a, with a harmonic mean of 70.3.", "The remaining notes are on the crystal's structure and ground state.", "The crystal lies 13 meV per atom above another structure of this formula, one from Alexandria in space group I4/mcm."]}, "run_times": {"this_property": ["r²SCAN+rVV10 single point with band energies, 10 runs (24 atoms, 72 k-points): from 41 s (bands at 36 k-points) to 3.3 min (bands at 536 k-points) on 16 vCPUs (AMD EPYC), summing to 25 min.", "BoltzTraP2, band interpolation and Boltzmann transport, 5 runs (24 atoms, 11 bands): from 2 s (36 irreducible k-points) to 9 s (1,071 irreducible k-points) on 4 vCPUs (AMD EPYC), summing to 19 s.", "Together these used 6.6 vCPU-hours."]}}